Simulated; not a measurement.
{"formula": "SrNb4Se8", "space_group": "C2/m", "property": "plasma frequency and Fermi velocity", "method": {"name": "r²SCAN+rVV10", "program": "The DFT code and BoltzTraP2 26.3.1", "known_error": "In our tests on 28 metals, its plasma frequencies missed the measured ones by 13% in the median and were mostly too high, most of all in the magnets Fe and FeSn, at 1.7 and 2.6 times the measured."}, "notes": ["BoltzTraP2 interpolated the bands from 1288 irreducible k-points. The sums over the Fermi surface are at 300 K, without spin–orbit coupling. The plasma frequency is Drude's, unscreened. All electrons are taken to have one mean free path λ, which isn't calculated. Correlations that make electrons heavier are left out.", "These are the figures of the magnetic order that is given, and can change much with that order.", "The remaining notes are on the crystal's structure and ground state.", "r²SCAN+rVV10 can give a metal moments that are too large, or that the real one lacks, and can choose the wrong order."], "caution": "Some of these results are doubtful; see the notes after them.", "structure": {"cell": {"a": 12.342, "b": 7.179, "c": 9.337, "beta": 127.13}, "sites": [["Sr", "2a", 0, 0, 0], ["Nb", "4h", 0, 0.2976, 0.5], ["Nb", "4i", 0.2769, 0, 0.5043], ["Se", "4i", -0.0031, 0, 0.6768], ["Se", "4i", 0.4668, 0, 0.2455], ["Se", "8j", 0.236, 0.2568, 0.2851]], "relaxed_in": "r²SCAN+rVV10", "starting_structure": "a calculated one from the Alexandria database"}, "values": {"plasma_frequency_eV": 0.33, "rms_fermi_velocity_1e5_m_per_s": 1.52, "resistivity_times_mean_free_path_1e-16_ohm_m2": 767, "lowest_plasma_frequency_eV": 0.18, "highest_plasma_frequency_eV": 0.43, "resistivity_times_mean_free_path_along_best_axis_1e-16_ohm_m2": 432, "resistivity_times_mean_free_path_along_worst_axis_1e-16_ohm_m2": null}, "ground_state": {"method": "r²SCAN+rVV10", "program": "dft", "energy_above_hull_meV_per_atom": 76, "magnetic_order": "antiferromagnetic"}, "notes_on_the_results": {"notes": ["The plasma frequency is 0.43 eV at 10° from a, 0.32 along b and 0.18 at 10° from the normal to the ab plane, with a root mean square of 0.33. On their own k-mesh, these sums have 0.045 states per eV and atom at the Fermi level.", "The resistivity times λ is 432 × 10⁻¹⁶ Ω m² at 8° from a, 853 along b and 2400 at 8° from the normal to the ab plane, with a harmonic mean of 767. A product of over 999 isn't given as a value, since it is only rough, and the k-mesh's noise can make it far too low.", "A plasma frequency under 0.2 eV may be mostly the k-mesh's noise.", "In this method it has few carriers, whose number rests on a slight overlap of the bands, so these figures are only rough.", "The remaining notes are on the crystal's structure and ground state.", "The ground state's bands, in r²SCAN+rVV10, touch or overlap only slightly, and that functional can close a real gap."]}, "run_times": {"this_property": ["r²SCAN+rVV10 single point with band energies, 8 runs (13 atoms, 294 k-points, spin-polarised): from 81 s (bands at 185 k-points) to 4.4 min (bands at 644 k-points) on 16 vCPUs, summing to 23 min.", "BoltzTraP2, band interpolation and Boltzmann transport, 4 runs (13 atoms, 10 bands): from 3 s (72 irreducible k-points) to 12 s (1,288 irreducible k-points) on 4 vCPUs (AMD EPYC), summing to 23 s.", "Together these used 6.3 vCPU-hours."]}}